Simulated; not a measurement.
{"formula": "Ra2SrUO6", "space_group": "P2_1/c", "property": "band gap", "method": {"name": "HSE06, without phonons or spin–orbit coupling, but for the values that name the coupling", "program": "dft", "known_error": "In our three tests on gaps that end in an empty f level, HSE06 without spin–orbit coupling lay 0 to 1.1 eV above the measured optical gap."}, "notes": ["The change that spin–orbit coupling makes to the gap is from HSE06 made self-consistent with it.", "Coordinates of k are in the reciprocal axes of the conventional cell.", "The remaining notes are on the crystal's structure and ground state.", "Nearly all the compounds of Ra from which the hull is built are copies of like elements' compounds, so a missing competing phase is likelier than usual."], "structure": {"cell": {"a": 6.374, "b": 6.328, "c": 10.952, "beta": 125.24}, "sites": [["Ra", "4e", 0.2562, 0.018, 0.7505], ["Sr", "2a", 0, 0, 0], ["U", "2d", 0.5, 0, 0.5], ["O", "4e", 0.2005, 0.0139, 0.2725], ["O", "4e", 0.2873, 0.7073, 0.0373], ["O", "4e", 0.3369, 0.2463, 0.041]], "relaxed_in": "r²SCAN", "starting_structure": "a guess, made by putting other elements into another crystal's structure, with its cell estimated from like compounds, by learned potentials and a fit to DFT's volumes"}, "values": {"band_gap_eV": 4.17, "gap_type": "indirect, but nearly direct", "valence_top_at": "Γ", "conduction_bottom_at": "zone-boundary point k = (0.5, 0, 0)", "least_direct_gap_eV": 4.18, "least_direct_gap_at": "Γ", "band_gap_with_spin_orbit_eV": 3.75, "least_direct_gap_with_spin_orbit_eV": 3.78}, "ground_state": {"method": "r²SCAN", "program": "dft", "energy_above_hull_meV_per_atom": 0, "band_gap_eV": 2.5, "band_gap_with_spin_orbit_eV": 2.13, "magnetic_order": "none"}, "run_times": {"this_property": ["HSE06 single point with band energies, 2 runs (20 atoms): 90 s (12 k-points, bands at 1 k-point) and 6.7 min (24 k-points, bands at 5 k-points) on 32 vCPUs (Intel Xeon).", "HSE06+SOC single point with band energies (20 atoms, 12 k-points, bands at 1 k-point): 12 min on 32 vCPUs (Intel Xeon).", "Together these used 11 vCPU-hours."]}}